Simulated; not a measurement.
{"formula": "KCuPuSe3", "space_group": "Cmcm", "property": "electric field gradients and quadrupole couplings", "method": {"name": "r²SCAN+rVV10", "program": "dft", "known_error": "In our tests on 74 crystals, none a known magnet or with a U, 83 quadrupole couplings lay typically 10% from the measured ones, but small ones can be far off, and in four salts with nearly degenerate d orbitals Fe's Mössbauer splittings were mostly 1.6 to 3 times too large."}, "notes": ["The gradients are for atoms at rest. Vzz is the tensor's principal value of largest size. A coupling is the size of eQVzz/h, for the isotope's tabulated quadrupole moment Q (Stone, IAEA, INDC(NDS)-0833, 2021). A site's number counts its element's sites in the structure's order.", "Spin–orbit coupling is left out, which can move the gradients at and beside Pu. In our tests it moved some heavy elements' by next to nothing, and Bi's in Bi₂Se₃ by over half.", "The gradients are those of the magnetic state, whose order, uneven filling of the orbitals or slight distortion can give a site a gradient or an asymmetry that the structure's symmetry forbids. Where it makes a site's atoms differ, the largest is given. An NQR line leaves out the hyperfine field of that order, which would split it.", "The remaining notes are on the crystal's structure and ground state.", "A partly filled 5f shell has several states in r²SCAN, and a calculation can end in one that is up to 0.1 eV per atom above the lowest, with another gap and another ranking of the magnetic orders.", "r²SCAN puts the filled 5f levels of plutonium too high and the empty ones too low, so the real gap may be much wider than r²SCAN's.", "r²SCAN+rVV10 can choose the wrong magnetic order, or give one to a crystal that really has none."], "caution": "Some of these results are doubtful; see the notes after them.", "values": {"sites": {"K": {"Vzz_1e21_V_per_m2": -0.29, "asymmetry": 0.8, "isotope": "39K", "quadrupole_coupling_size_MHz": 0.417, "highest_NQR_line_MHz": 0.229}, "Cu": {"Vzz_1e21_V_per_m2": 0.28, "asymmetry": 0.99, "isotope": "63Cu", "quadrupole_coupling_size_MHz": 1.49, "highest_NQR_line_MHz": 0.859}, "Pu": {"Vzz_1e21_V_per_m2": null}, "Se1": {"Vzz_1e21_V_per_m2": 11.3, "asymmetry": 0.46}, "Se2": {"Vzz_1e21_V_per_m2": 8.76, "asymmetry": 0.27}}}, "structure": {"cell": {"a": 4.118, "b": 14.148, "c": 10.646}, "sites": [["K", "4c", 0, 0.2542, 0.25], ["Cu", "4c", 0, 0.534, 0.25], ["Pu", "4a", 0, 0, 0], ["Se", "4c", 0, 0.9345, 0.25], ["Se", "8f", 0, 0.3714, 0.562]], "relaxed_in": "r²SCAN+rVV10", "starting_structure": "a calculated one from the Open Quantum Materials Database"}, "ground_state": {"method": "r²SCAN+rVV10", "program": "dft", "energy_above_hull_meV_per_atom": 0, "magnetic_order": "antiferromagnetic", "kind_of_order_is_decided_in_this_method": false}, "notes_on_the_results": {"notes": ["In 10²¹ V/m², Vzz comes out as −19.0 (asymmetry 0.44) at Pu. That isn't given as a value, since the f shell may be partly filled, and this calculation can't be relied on for which of its orbitals are filled.", "By Löwdin's projections, Cu's d orbitals hold 9.73 electrons, and dxy + dx²−y² − (dxz + dyz)/2 − dz² is −0.02, with z along the axis of Vzz. These counts move charge from anions to cations, so they compare only between sites with like neighbours, and to about 0.03 electron. A positive imbalance makes Vzz more positive, but uneven p orbitals, which aren't counted, often outweigh it.", "Where the asymmetry is near 1, Vzz's sign and axis say little.", "The remaining notes are on the crystal's structure and ground state.", "The ground state's moments on plutonium are the spins alone, without the orbital moments that spin–orbit coupling brings. The real moments on plutonium, and their order, may be quite different, or they may vanish.", "The magnetic order is undecided, since the lowest states are too close to rank with confidence.", "The ground state's band edges weren't searched for again with spin–orbit coupling, so its gap with that may be too wide."]}, "run_times": {"this_property": ["r²SCAN+rVV10 single point with electric field gradients (24 atoms, 72 k-points, spin-polarised): 6.3 min on 16 vCPUs (AMD EPYC).", "r²SCAN+rVV10 single point (24 atoms, 72 k-points, spin-polarised): 5.2 min on 16 vCPUs (AMD EPYC).", "Together these used 3.1 vCPU-hours."]}}